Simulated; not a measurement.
{"material": "amorphous Hf₀.₇Mg₀.₃O₁.₇ on 4H-SiC", "family": "amorphous insulators on GaN and silicon carbide", "design": {"channel": "4H-SiC", "host": "Hf", "guest": "Mg", "share": 0.3, "nitrogen": 0}, "what": "one periodic stack of amorphous Hf₀.₇Mg₀.₃O₁.₇ and 4H-SiC(0001), with two interfaces", "formula": "Hf26Mg11C120H24O75Si120", "method": "Quenched from the melt with the learned potential PET-MAD, and partly relaxed in r²SCAN with the channel's inner planes held. The barriers use this stack's line-up, HSE06 edges for the channel, and dielectric-dependent PBE0 edges for the vibrating glass. The channel is two mirrored halves, whose backs are capped with hydrogen and face each other across a gap.", "check_against_measurements": {"summary": "Barriers for holes were compared with 18 photoemission values from three groups, mostly of simple oxides on GaN. A change of insulator within one group's values was 0.63 eV off, against 1.03 eV for predicting no change, but among the metal oxides alone it was hardly better than predicting no change. Barriers for electrons failed the same check (1.6 eV off, no better than no change), and oxynitrides, the interface's own dipole and the other properties are unchecked.", "properties": {"barrier for holes": {"bar": "missed, with an error in a change of 0.63 eV, where 0.5 was allowed and predicting no change gives 1.03", "least_change_taken_as_resolved": "0.65 eV"}}, "failed": {"barrier for electrons": "an error in a change of 1.63 eV, against a bar of 0.50 and 1.60 for predicting no change"}}, "known_limit": "Against 12 measured cases on GaN and SiC, ten of this method's conduction edges were within about 0.8 eV, as often high as low. MgO's was about 3 eV too low, and that of an oxide of Al and Ti 1.5 eV too high. So a change in the barrier for electrons between insulators was no better than predicting none.", "caveats": ["By our own rule, a cell is partly crystallised if its cations' strongest Bragg peak is over half a perfect crystal's. Glassy ones have 0.15 to 0.4 of it, and some lie between.", "The hybrid's gaps of these glasses can miss those of real films by about 2 eV either way. Silica's is 9.9 eV against a measured 8.9 (Afanas'ev and Stesmans, 2000), and MgO's barriers on GaN are 2.3 eV for holes and 0.1 for electrons, against a measured 1.2 and 2.8 (Supardan and colleagues, 2019)."], "against_photoemission": "This very pair wasn't compared. In the check's HfO₂ on 4H-SiC, the insulator's conduction edge over the channel's valence edge is 0.23 eV above one group's measured value, and the barrier for holes is 0.57 eV above one group's measured value. This design may miss by another amount.", "quench_ps": 13.8, "partly_crystallised": false, "strongest_bragg_peak_of_the_cations": 0.267, "barriers_ev": {"electrons": 0.819, "holes": 2.133}, "r2scan_gap_at_one_k_point_ev": 3.143, "largest_force_left_ev_angstrom": 0.093, "structure_from_learned_potential": {"lattice_angstrom": [[9.228, 5.328, 0.0], [-9.228, 5.328, 0.0], [0.0, 0.0, 43.563]], "sites_fractional": [["Si", 0.0005, 0.5036, 0.6269], ["Si", 0.1636, 0.8314, 0.6293], ["Si", 0.0042, 0.0077, 0.6311], ["Si", 0.1727, 0.3403, 0.6283], ["Si", 0.3412, 0.6728, 0.632], ["Si", 0.3335, 0.168, 0.6288], ["Si", 0.5003, 0.5027, 0.6266], ["Si", 0.6687, 0.8403, 0.6309], ["Si", 0.5019, 0.0058, 0.6305], ["Si", 0.6667, 0.3401, 0.6278], ["Si", 0.831, 0.6675, 0.6301], ["Si", 0.8377, 0.1757, 0.6289], ["C", 0.1714, 0.6694, 0.6152], ["C", 0.3328, 1.0, 0.6156], ["C", 0.1689, 0.1714, 0.6146], ["C", 0.3355, 0.5064, 0.6143], ["C", 0.5021, 0.8395, 0.6158], ["C", 0.4994, 0.3345, 0.6137], ["C", 0.6683, 0.6721, 0.6152], ["C", 0.8366, 0.006, 0.6162], ["C", 0.6676, 0.1713, 0.6152], ["C", 0.8333, 0.5039, 0.6138], ["C", 0.9986, 0.8363, 0.6161], ["C", 0.0045, 0.3378, 0.6141], ["Si", 0.1684, 0.6675, 0.5716], ["Si", 0.3332, 0.9995, 0.5717], ["Si", 0.1668, 0.1672, 0.5713], ["Si", 0.3333, 0.5015, 0.5711], ["Si", 0.5, 0.8342, 0.572], ["Si", 0.4996, 0.3331, 0.5707], ["Si", 0.6674, 0.6682, 0.5715], ["Si", 0.8339, 0.0008, 0.5721], ["Si", 0.6665, 0.1669, 0.5714], ["Si", 0.833, 0.5008, 0.5708], ["Si", 0.9994, 0.8339, 0.572], ["Si", 0.0008, 0.3337, 0.5709], ["C", 0.1667, 0.5, 0.557], ["C", 0.3333, 0.8333, 0.557], ["C", 0.1667, 1.0, 0.557], ["C", 0.3333, 0.3333, 0.557], ["C", 0.5, 0.6667, 0.557], ["C", 0.5, 0.1667, 0.557], ["C", 0.6667, 0.5, 0.557], ["C", 0.8333, 0.8333, 0.557], ["C", 0.6667, 1.0, 0.557], ["C", 0.8333, 0.3333, 0.557], ["C", 0.0, 0.6667, 0.557], ["C", 0.0, 0.1667, 0.557], ["Si", 0.1667, 0.5, 0.5135], ["Si", 0.3333, 0.8333, 0.5135], ["Si", 0.1667, 1.0, 0.5135], ["Si", 0.3333, 0.3333, 0.5135], ["Si", 0.5, 0.6667, 0.5135], ["Si", 0.5, 0.1667, 0.5135], ["Si", 0.6667, 0.5, 0.5135], ["Si", 0.8333, 0.8333, 0.5135], ["Si", 0.6667, 1.0, 0.5135], ["Si", 0.8333, 0.3333, 0.5135], ["Si", 0.0, 0.6667, 0.5135], ["Si", 0.0, 0.1667, 0.5135], ["C", 0.1667, 0.6667, 0.499], ["C", 0.3333, 0.0, 0.499], ["C", 0.1667, 0.1667, 0.499], ["C", 0.3333, 0.5, 0.499], ["C", 0.5, 0.8333, 0.499], ["C", 0.5, 0.3333, 0.499], ["C", 0.6667, 0.6667, 0.499], ["C", 0.8333, 0.0, 0.499], ["C", 0.6667, 0.1667, 0.499], ["C", 0.8333, 0.5, 0.499], ["C", 0.0, 0.8333, 0.499], ["C", 0.0, 0.3333, 0.499], ["Si", 0.1667, 0.6667, 0.4557], ["Si", 0.3333, 0.0, 0.4557], ["Si", 0.1667, 0.1667, 0.4557], ["Si", 0.3333, 0.5, 0.4557], ["Si", 0.5, 0.8333, 0.4557], ["Si", 0.5, 0.3333, 0.4557], ["Si", 0.6667, 0.6667, 0.4557], ["Si", 0.8333, 0.0, 0.4557], ["Si", 0.6667, 0.1667, 0.4557], ["Si", 0.8333, 0.5, 0.4557], ["Si", 0.0, 0.8333, 0.4557], ["Si", 0.0, 0.3333, 0.4557], ["C", 1.0, 0.5, 0.4414], ["C", 0.1667, 0.8333, 0.4414], ["C", 0.0, 0.0, 0.4414], ["C", 0.1667, 0.3333, 0.4414], ["C", 0.3333, 0.6667, 0.4414], ["C", 0.3333, 0.1667, 0.4414], ["C", 0.5, 0.5, 0.4414], ["C", 0.6667, 0.8333, 0.4414], ["C", 0.5, 1.0, 0.4414], ["C", 0.6667, 0.3333, 0.4414], ["C", 0.8333, 0.6667, 0.4414], ["C", 0.8333, 0.1667, 0.4414], ["Si", 1.0, 0.5, 0.3979], ["Si", 0.1667, 0.8333, 0.3979], ["Si", 0.0, 0.0, 0.3979], ["Si", 0.1667, 0.3333, 0.3979], ["Si", 0.3333, 0.6667, 0.3979], ["Si", 0.3333, 0.1667, 0.3979], ["Si", 0.5, 0.5, 0.3979], ["Si", 0.6667, 0.8333, 0.3979], ["Si", 0.5, 1.0, 0.3979], ["Si", 0.6667, 0.3333, 0.3979], ["Si", 0.8333, 0.6667, 0.3979], ["Si", 0.8333, 0.1667, 0.3979], ["C", 0.1667, 0.6667, 0.3834], ["C", 0.3333, 0.0, 0.3834], ["C", 0.1667, 0.1667, 0.3834], ["C", 0.3333, 0.5, 0.3834], ["C", 0.5, 0.8333, 0.3834], ["C", 0.5, 0.3333, 0.3834], ["C", 0.6667, 0.6667, 0.3834], ["C", 0.8333, 0.0, 0.3834], ["C", 0.6667, 0.1667, 0.3834], ["C", 0.8333, 0.5, 0.3834], ["C", 0.0, 0.8333, 0.3834], ["C", 0.0, 0.3333, 0.3834], ["H", 0.1667, 0.6667, 0.3588], ["H", 0.3333, 0.0, 0.3588], ["H", 0.1667, 0.1667, 0.3588], ["H", 0.3333, 0.5, 0.3588], ["H", 0.5, 0.8333, 0.3588], ["H", 0.5, 0.3333, 0.3588], ["H", 0.6667, 0.6667, 0.3588], ["H", 0.8333, 0.0, 0.3588], ["H", 0.6667, 0.1667, 0.3588], ["H", 0.8333, 0.5, 0.3588], ["H", 0.0, 0.8333, 0.3588], ["H", 0.0, 0.3333, 0.3588], ["Si", 0.9906, 0.4951, 0.9978], ["Si", 0.1647, 0.8295, 0.9995], ["Si", 0.9959, 0.9947, 0.999], ["Si", 0.1618, 0.3309, 0.0001], ["Si", 0.3313, 0.6617, 0.0009], ["Si", 0.3346, 0.1652, 0.9999], ["Si", 0.4976, 0.4973, 0.0006], ["Si", 0.666, 0.8297, 0.9997], ["Si", 0.4966, 0.9966, 0.0007], ["Si", 0.6649, 0.3303, 0.0009], ["Si", 0.8297, 0.6615, 0.0007], ["Si", 0.8275, 0.1601, 0.9997], ["C", 0.1619, 0.6613, 0.0131], ["C", 0.3303, 0.9965, 0.0145], ["C", 0.1649, 0.1638, 0.0131], ["C", 0.3302, 0.4958, 0.015], ["C", 0.4983, 0.8304, 0.0142], ["C", 0.499, 0.3313, 0.0146], ["C", 0.6643, 0.6636, 0.0146], ["C", 0.8318, 0.9966, 0.0145], ["C", 0.6628, 0.1631, 0.0148], ["C", 0.83, 0.4964, 0.0148], ["C", 0.9982, 0.8295, 0.0141], ["C", 0.9949, 0.3308, 0.0135], ["Si", 0.1652, 0.6654, 0.0573], ["Si", 0.3327, 0.9993, 0.0578], ["Si", 0.1662, 0.1661, 0.0573], ["Si", 0.3327, 0.4992, 0.0581], ["Si", 0.5, 0.833, 0.0577], ["Si", 0.4998, 0.333, 0.0579], ["Si", 0.6664, 0.6664, 0.0579], ["Si", 0.8333, 0.9995, 0.0576], ["Si", 0.6661, 0.1661, 0.0579], ["Si", 0.8331, 0.4994, 0.0579], ["Si", 0.9998, 0.8329, 0.0576], ["Si", 0.9991, 0.3332, 0.0573], ["C", 0.1667, 0.5, 0.0721], ["C", 0.3333, 0.8333, 0.0721], ["C", 0.1667, 1.0, 0.0721], ["C", 0.3333, 0.3333, 0.0721], ["C", 0.5, 0.6667, 0.0721], ["C", 0.5, 0.1667, 0.0721], ["C", 0.6667, 0.5, 0.0721], ["C", 0.8333, 0.8333, 0.0721], ["C", 0.6667, 1.0, 0.0721], ["C", 0.8333, 0.3333, 0.0721], ["C", 0.0, 0.6667, 0.0721], ["C", 0.0, 0.1667, 0.0721], ["Si", 0.1667, 0.5, 0.1156], ["Si", 0.3333, 0.8333, 0.1156], ["Si", 0.1667, 1.0, 0.1156], ["Si", 0.3333, 0.3333, 0.1156], ["Si", 0.5, 0.6667, 0.1156], ["Si", 0.5, 0.1667, 0.1156], ["Si", 0.6667, 0.5, 0.1156], ["Si", 0.8333, 0.8333, 0.1156], ["Si", 0.6667, 1.0, 0.1156], ["Si", 0.8333, 0.3333, 0.1156], ["Si", 0.0, 0.6667, 0.1156], ["Si", 0.0, 0.1667, 0.1156], ["C", 0.1667, 0.6667, 0.1301], ["C", 0.3333, 0.0, 0.1301], ["C", 0.1667, 0.1667, 0.1301], ["C", 0.3333, 0.5, 0.1301], ["C", 0.5, 0.8333, 0.1301], ["C", 0.5, 0.3333, 0.1301], ["C", 0.6667, 0.6667, 0.1301], ["C", 0.8333, 0.0, 0.1301], ["C", 0.6667, 0.1667, 0.1301], ["C", 0.8333, 0.5, 0.1301], ["C", 0.0, 0.8333, 0.1301], ["C", 0.0, 0.3333, 0.1301], ["Si", 0.1667, 0.6667, 0.1734], ["Si", 0.3333, 0.0, 0.1734], ["Si", 0.1667, 0.1667, 0.1734], ["Si", 0.3333, 0.5, 0.1734], ["Si", 0.5, 0.8333, 0.1734], ["Si", 0.5, 0.3333, 0.1734], ["Si", 0.6667, 0.6667, 0.1734], ["Si", 0.8333, 0.0, 0.1734], ["Si", 0.6667, 0.1667, 0.1734], ["Si", 0.8333, 0.5, 0.1734], ["Si", 0.0, 0.8333, 0.1734], ["Si", 0.0, 0.3333, 0.1734], ["C", 1.0, 0.5, 0.1877], ["C", 0.1667, 0.8333, 0.1877], ["C", 0.0, 0.0, 0.1877], ["C", 0.1667, 0.3333, 0.1877], ["C", 0.3333, 0.6667, 0.1877], ["C", 0.3333, 0.1667, 0.1877], ["C", 0.5, 0.5, 0.1877], ["C", 0.6667, 0.8333, 0.1877], ["C", 0.5, 1.0, 0.1877], ["C", 0.6667, 0.3333, 0.1877], ["C", 0.8333, 0.6667, 0.1877], ["C", 0.8333, 0.1667, 0.1877], ["Si", 1.0, 0.5, 0.2312], ["Si", 0.1667, 0.8333, 0.2312], ["Si", 0.0, 0.0, 0.2312], ["Si", 0.1667, 0.3333, 0.2312], ["Si", 0.3333, 0.6667, 0.2312], ["Si", 0.3333, 0.1667, 0.2312], ["Si", 0.5, 0.5, 0.2312], ["Si", 0.6667, 0.8333, 0.2312], ["Si", 0.5, 1.0, 0.2312], ["Si", 0.6667, 0.3333, 0.2312], ["Si", 0.8333, 0.6667, 0.2312], ["Si", 0.8333, 0.1667, 0.2312], ["C", 0.1667, 0.6667, 0.2457], ["C", 0.3333, 0.0, 0.2457], ["C", 0.1667, 0.1667, 0.2457], ["C", 0.3333, 0.5, 0.2457], ["C", 0.5, 0.8333, 0.2457], ["C", 0.5, 0.3333, 0.2457], ["C", 0.6667, 0.6667, 0.2457], ["C", 0.8333, 0.0, 0.2457], ["C", 0.6667, 0.1667, 0.2457], ["C", 0.8333, 0.5, 0.2457], ["C", 0.0, 0.8333, 0.2457], ["C", 0.0, 0.3333, 0.2457], ["H", 0.1667, 0.6667, 0.2702], ["H", 0.3333, 0.0, 0.2702], ["H", 0.1667, 0.1667, 0.2702], ["H", 0.3333, 0.5, 0.2702], ["H", 0.5, 0.8333, 0.2702], ["H", 0.5, 0.3333, 0.2702], ["H", 0.6667, 0.6667, 0.2702], ["H", 0.8333, 0.0, 0.2702], ["H", 0.6667, 0.1667, 0.2702], ["H", 0.8333, 0.5, 0.2702], ["H", 0.0, 0.8333, 0.2702], ["H", 0.0, 0.3333, 0.2702], ["O", 0.3279, 0.0025, 0.9132], ["Hf", 0.3338, 0.4721, 0.9343], ["Mg", 0.6488, 0.9737, 0.9392], ["O", 0.9992, 0.5458, 0.7706], ["Hf", 0.514, 0.1695, 0.9323], ["O", 0.9633, 0.4848, 0.9598], ["O", 0.4862, 0.4939, 0.9632], ["Hf", 0.6315, 0.5277, 0.8145], ["O", 0.6657, 0.8494, 0.6678], ["O", 0.0255, 0.0321, 0.6685], ["O", 0.0469, 0.8578, 0.8405], ["O", 0.1037, 0.5551, 0.7168], ["Hf", 0.2109, 0.9338, 0.874], ["O", 0.1955, 0.5383, 0.9155], ["Mg", 0.0881, 0.9413, 0.7527], ["O", 0.811, 0.2304, 0.8441], ["O", 0.8939, 0.206, 0.7774], ["Hf", 0.4766, 0.9576, 0.8099], ["O", 0.6965, 0.0421, 0.7141], ["O", 0.3632, 0.6749, 0.6698], ["O", 0.7785, 0.4318, 0.8048], ["O", 0.9941, 0.9798, 0.9615], ["Hf", 0.7668, 0.4174, 0.7579], ["Mg", 0.9773, 0.2362, 0.8196], ["O", 0.5687, 0.4025, 0.7727], ["O", 0.935, 0.1801, 0.9056], ["O", 0.2513, 0.0698, 0.7229], ["Hf", 0.403, 0.2121, 0.7558], ["O", 0.6591, 0.3474, 0.6662], ["O", 0.3567, 0.7672, 0.7919], ["O", 0.3764, 0.8525, 0.7215], ["Hf", 0.7604, 0.0768, 0.8757], ["O", 0.2766, 0.5589, 0.7555], ["O", 0.2705, 0.2851, 0.9095], ["O", 0.2605, 0.152, 0.8583], ["Mg", 0.3545, 0.512, 0.6937], ["O", 0.6447, 0.1168, 0.9079], ["O", 0.1433, 0.8348, 0.7846], ["O", 0.732, 0.8797, 0.8956], ["O", 0.2234, 0.1338, 0.7795], ["Hf", 0.0872, 0.1646, 0.8822], ["O", 0.8948, 0.9112, 0.7472], ["O", 0.4209, 0.4529, 0.832], ["O", 0.0176, 0.5418, 0.8375], ["O", 0.1747, 0.8323, 0.9613], ["O", 0.8124, 0.6732, 0.7861], ["Hf", 0.4277, 0.3575, 0.8718], ["Hf", 0.5235, 0.7408, 0.8729], ["O", 0.4928, 0.4921, 0.6638], ["Hf", 0.9885, 0.6485, 0.695], ["O", 0.6639, 0.3301, 0.9624], ["Hf", 0.7974, 0.4065, 0.8524], ["Hf", 0.7058, 0.725, 0.7524], ["O", 0.588, 0.2791, 0.7238], ["O", 0.1825, 0.3501, 0.6671], ["O", 0.6737, 0.8317, 0.9624], ["Mg", 0.1679, 0.0065, 0.9407], ["Mg", 0.208, 0.018, 0.8135], ["O", 0.8177, 0.679, 0.9052], ["Hf", 0.5959, 0.4614, 0.6984], ["Hf", 0.2179, 0.7216, 0.7503], ["O", 0.0945, 0.7917, 0.7265], ["Hf", 0.6881, 0.1991, 0.6948], ["O", 0.1502, 0.815, 0.6672], ["Hf", 0.7916, 0.5029, 0.9288], ["Hf", 0.5489, 0.835, 0.7056], ["O", 0.4973, 0.9985, 0.9625], ["Hf", 0.1835, 0.1796, 0.6957], ["Mg", 0.3087, 0.9597, 0.6933], ["O", 0.1574, 0.3402, 0.9622], ["O", 0.3275, 0.1595, 0.6663], ["O", 0.7865, 0.5689, 0.7261], ["O", 0.548, 0.6285, 0.7869], ["O", 0.8461, 0.2093, 0.6661], ["O", 0.465, 0.8179, 0.9103], ["O", 0.8517, 0.334, 0.7255], ["O", 0.8167, 0.1528, 0.9626], ["O", 0.8242, 0.6478, 0.668], ["Hf", 0.0573, 0.3839, 0.756], ["O", 0.1189, 0.3441, 0.8597], ["O", 0.9228, 0.0433, 0.8513], ["Mg", 0.8206, 0.047, 0.748], ["O", 0.053, 0.959, 0.8983], ["O", 0.5871, 0.3544, 0.8478], ["O", 0.3461, 0.1599, 0.9622], ["O", 0.823, 0.6148, 0.8448], ["Mg", 0.9741, 0.3173, 0.9398], ["Mg", 0.8231, 0.8179, 0.9382], ["O", 0.6616, 0.7136, 0.8455], ["O", 0.4599, 0.5465, 0.8946], ["O", 0.8231, 0.6533, 0.9631], ["O", 0.0746, 0.2589, 0.7222], ["O", 0.5704, 0.6409, 0.7144], ["O", 0.6243, 0.8543, 0.751], ["O", 0.3405, 0.9686, 0.8376], ["O", 0.3848, 0.354, 0.7161], ["O", 0.4818, 0.0994, 0.7799], ["O", 0.1493, 0.3896, 0.7983], ["Hf", 0.3455, 0.5667, 0.8012], ["O", 0.1683, 0.738, 0.8896], ["Mg", 0.0199, 0.3662, 0.6896], ["Hf", 0.1432, 0.5367, 0.8702], ["Hf", 0.8565, 0.8048, 0.8669], ["O", 0.8911, 0.4491, 0.8957], ["O", 0.5829, 0.3581, 0.9085], ["O", 0.5887, 0.9362, 0.8465], ["O", 0.332, 0.655, 0.9631], ["Hf", 0.978, 0.6676, 0.8075], ["Hf", 0.2798, 0.7629, 0.93], ["O", 0.9937, 0.5038, 0.6642], ["O", 0.3324, 0.6467, 0.8476], ["O", 0.5065, 0.0216, 0.6692]]}, "structure_after_r2scan": {"lattice_angstrom": [[9.228, 5.328, 0.0], [-9.228, 5.328, 0.0], [0.0, 0.0, 43.563]], "sites_fractional": [["Si", 0.0006, 0.5029, 0.6269], ["Si", 0.1639, 0.8308, 0.6291], ["Si", 0.0044, 0.0069, 0.6309], ["Si", 0.1728, 0.3394, 0.6282], ["Si", 0.3416, 0.672, 0.6317], ["Si", 0.3339, 0.1679, 0.6286], ["Si", 0.5007, 0.502, 0.6267], ["Si", 0.6689, 0.8395, 0.6307], ["Si", 0.5023, 0.005, 0.6303], ["Si", 0.6672, 0.3395, 0.6278], ["Si", 0.8319, 0.6672, 0.6298], ["Si", 0.8377, 0.1749, 0.6289], ["C", 0.1714, 0.6688, 0.6152], ["C", 0.3332, 0.9997, 0.6156], ["C", 0.1691, 0.1709, 0.6145], ["C", 0.3358, 0.5054, 0.6143], ["C", 0.5025, 0.839, 0.6157], ["C", 0.5, 0.3343, 0.6137], ["C", 0.6684, 0.6714, 0.6152], ["C", 0.8368, 0.0055, 0.6161], ["C", 0.6679, 0.1709, 0.6152], ["C", 0.8338, 0.5032, 0.6137], ["C", 0.9994, 0.8362, 0.6159], ["C", 0.0045, 0.3373, 0.6142], ["Si", 0.1684, 0.6672, 0.5716], ["Si", 0.3332, 0.9993, 0.5717], ["Si", 0.1668, 0.1673, 0.5713], ["Si", 0.3334, 0.5013, 0.5712], ["Si", 0.5, 0.8341, 0.572], ["Si", 0.4997, 0.333, 0.5708], ["Si", 0.6674, 0.668, 0.5716], ["Si", 0.834, 0.0008, 0.5721], ["Si", 0.6665, 0.1669, 0.5715], ["Si", 0.833, 0.5006, 0.5709], ["Si", 0.9994, 0.8338, 0.572], ["Si", 0.001, 0.3336, 0.571], ["C", 0.1667, 0.5, 0.557], ["C", 0.3333, 0.8333, 0.557], ["C", 0.1667, 1.0, 0.557], ["C", 0.3333, 0.3333, 0.557], ["C", 0.5, 0.6667, 0.557], ["C", 0.5, 0.1667, 0.557], ["C", 0.6667, 0.5, 0.557], ["C", 0.8333, 0.8333, 0.557], ["C", 0.6667, 1.0, 0.557], ["C", 0.8333, 0.3333, 0.557], ["C", 0.0, 0.6667, 0.557], ["C", 0.0, 0.1667, 0.557], ["Si", 0.1667, 0.5, 0.5135], ["Si", 0.3333, 0.8333, 0.5135], ["Si", 0.1667, 1.0, 0.5135], ["Si", 0.3333, 0.3333, 0.5135], ["Si", 0.5, 0.6667, 0.5135], ["Si", 0.5, 0.1667, 0.5135], ["Si", 0.6667, 0.5, 0.5135], ["Si", 0.8333, 0.8333, 0.5135], ["Si", 0.6667, 1.0, 0.5135], ["Si", 0.8333, 0.3333, 0.5135], ["Si", 0.0, 0.6667, 0.5135], ["Si", 0.0, 0.1667, 0.5135], ["C", 0.1667, 0.6667, 0.499], ["C", 0.3333, 0.0, 0.499], ["C", 0.1667, 0.1667, 0.499], ["C", 0.3333, 0.5, 0.499], ["C", 0.5, 0.8333, 0.499], ["C", 0.5, 0.3333, 0.499], ["C", 0.6667, 0.6667, 0.499], ["C", 0.8333, 0.0, 0.499], ["C", 0.6667, 0.1667, 0.499], ["C", 0.8333, 0.5, 0.499], ["C", 0.0, 0.8333, 0.499], ["C", 0.0, 0.3333, 0.499], ["Si", 0.1667, 0.6667, 0.4557], ["Si", 0.3333, 0.0, 0.4557], ["Si", 0.1667, 0.1667, 0.4557], ["Si", 0.3333, 0.5, 0.4557], ["Si", 0.5, 0.8333, 0.4557], ["Si", 0.5, 0.3333, 0.4557], ["Si", 0.6667, 0.6667, 0.4557], ["Si", 0.8333, 0.0, 0.4557], ["Si", 0.6667, 0.1667, 0.4557], ["Si", 0.8333, 0.5, 0.4557], ["Si", 0.0, 0.8333, 0.4557], ["Si", 0.0, 0.3333, 0.4557], ["C", 1.0, 0.5, 0.4414], ["C", 0.1667, 0.8333, 0.4414], ["C", 0.0, 0.0, 0.4414], ["C", 0.1667, 0.3333, 0.4414], ["C", 0.3333, 0.6667, 0.4414], ["C", 0.3333, 0.1667, 0.4414], ["C", 0.5, 0.5, 0.4414], ["C", 0.6667, 0.8333, 0.4414], ["C", 0.5, 1.0, 0.4414], ["C", 0.6667, 0.3333, 0.4414], ["C", 0.8333, 0.6667, 0.4414], ["C", 0.8333, 0.1667, 0.4414], ["Si", 1.0, 0.5, 0.3979], ["Si", 0.1667, 0.8333, 0.3979], ["Si", 0.0, 0.0, 0.3979], ["Si", 0.1667, 0.3333, 0.3979], ["Si", 0.3333, 0.6667, 0.3979], ["Si", 0.3333, 0.1667, 0.3979], ["Si", 0.5, 0.5, 0.3979], ["Si", 0.6667, 0.8333, 0.3979], ["Si", 0.5, 1.0, 0.3979], ["Si", 0.6667, 0.3333, 0.3979], ["Si", 0.8333, 0.6667, 0.3979], ["Si", 0.8333, 0.1667, 0.3979], ["C", 0.1667, 0.6667, 0.3834], ["C", 0.3333, 0.0, 0.3834], ["C", 0.1667, 0.1667, 0.3834], ["C", 0.3333, 0.5, 0.3834], ["C", 0.5, 0.8333, 0.3834], ["C", 0.5, 0.3333, 0.3834], ["C", 0.6667, 0.6667, 0.3834], ["C", 0.8333, 0.0, 0.3834], ["C", 0.6667, 0.1667, 0.3834], ["C", 0.8333, 0.5, 0.3834], ["C", 0.0, 0.8333, 0.3834], ["C", 0.0, 0.3333, 0.3834], ["H", 0.1667, 0.6667, 0.3588], ["H", 0.3333, 0.0, 0.3588], ["H", 0.1667, 0.1667, 0.3588], ["H", 0.3333, 0.5, 0.3588], ["H", 0.5, 0.8333, 0.3588], ["H", 0.5, 0.3333, 0.3588], ["H", 0.6667, 0.6667, 0.3588], ["H", 0.8333, 0.0, 0.3588], ["H", 0.6667, 0.1667, 0.3588], ["H", 0.8333, 0.5, 0.3588], ["H", 0.0, 0.8333, 0.3588], ["H", 0.0, 0.3333, 0.3588], ["Si", 0.9909, 0.4949, 0.9979], ["Si", 0.165, 0.8285, 0.9995], ["Si", 0.9963, 0.9942, 0.9988], ["Si", 0.1622, 0.3306, 0.9998], ["Si", 0.332, 0.6618, 0.0008], ["Si", 0.3346, 0.1645, 0.9998], ["Si", 0.4978, 0.4971, 0.0006], ["Si", 0.6665, 0.8295, 0.9997], ["Si", 0.497, 0.9961, 0.0006], ["Si", 0.6651, 0.3299, 0.0009], ["Si", 0.8296, 0.6612, 0.0007], ["Si", 0.8279, 0.1597, 0.9996], ["C", 0.1625, 0.6609, 0.0131], ["C", 0.3305, 0.996, 0.0144], ["C", 0.1651, 0.1637, 0.0129], ["C", 0.3304, 0.4957, 0.0148], ["C", 0.4987, 0.8302, 0.0141], ["C", 0.499, 0.3309, 0.0144], ["C", 0.6644, 0.6634, 0.0146], ["C", 0.8323, 0.9964, 0.0144], ["C", 0.6633, 0.1628, 0.0146], ["C", 0.8301, 0.4963, 0.0148], ["C", 0.9986, 0.8289, 0.0139], ["C", 0.9953, 0.3304, 0.0134], ["Si", 0.1653, 0.6652, 0.0572], ["Si", 0.3327, 0.9992, 0.0577], ["Si", 0.1662, 0.166, 0.0571], ["Si", 0.3327, 0.4991, 0.0579], ["Si", 0.5001, 0.833, 0.0577], ["Si", 0.4998, 0.3329, 0.0578], ["Si", 0.6663, 0.6663, 0.0578], ["Si", 0.8334, 0.9994, 0.0575], ["Si", 0.666, 0.166, 0.0578], ["Si", 0.833, 0.4993, 0.0579], ["Si", 0.9998, 0.8327, 0.0575], ["Si", 0.999, 0.3331, 0.0572], ["C", 0.1667, 0.5, 0.0721], ["C", 0.3333, 0.8333, 0.0721], ["C", 0.1667, 1.0, 0.0721], ["C", 0.3333, 0.3333, 0.0721], ["C", 0.5, 0.6667, 0.0721], ["C", 0.5, 0.1667, 0.0721], ["C", 0.6667, 0.5, 0.0721], ["C", 0.8333, 0.8333, 0.0721], ["C", 0.6667, 1.0, 0.0721], ["C", 0.8333, 0.3333, 0.0721], ["C", 0.0, 0.6667, 0.0721], ["C", 0.0, 0.1667, 0.0721], ["Si", 0.1667, 0.5, 0.1156], ["Si", 0.3333, 0.8333, 0.1156], ["Si", 0.1667, 1.0, 0.1156], ["Si", 0.3333, 0.3333, 0.1156], ["Si", 0.5, 0.6667, 0.1156], ["Si", 0.5, 0.1667, 0.1156], ["Si", 0.6667, 0.5, 0.1156], ["Si", 0.8333, 0.8333, 0.1156], ["Si", 0.6667, 1.0, 0.1156], ["Si", 0.8333, 0.3333, 0.1156], ["Si", 0.0, 0.6667, 0.1156], ["Si", 0.0, 0.1667, 0.1156], ["C", 0.1667, 0.6667, 0.1301], ["C", 0.3333, 0.0, 0.1301], ["C", 0.1667, 0.1667, 0.1301], ["C", 0.3333, 0.5, 0.1301], ["C", 0.5, 0.8333, 0.1301], ["C", 0.5, 0.3333, 0.1301], ["C", 0.6667, 0.6667, 0.1301], ["C", 0.8333, 0.0, 0.1301], ["C", 0.6667, 0.1667, 0.1301], ["C", 0.8333, 0.5, 0.1301], ["C", 0.0, 0.8333, 0.1301], ["C", 0.0, 0.3333, 0.1301], ["Si", 0.1667, 0.6667, 0.1734], ["Si", 0.3333, 0.0, 0.1734], ["Si", 0.1667, 0.1667, 0.1734], ["Si", 0.3333, 0.5, 0.1734], ["Si", 0.5, 0.8333, 0.1734], ["Si", 0.5, 0.3333, 0.1734], ["Si", 0.6667, 0.6667, 0.1734], ["Si", 0.8333, 0.0, 0.1734], ["Si", 0.6667, 0.1667, 0.1734], ["Si", 0.8333, 0.5, 0.1734], ["Si", 0.0, 0.8333, 0.1734], ["Si", 0.0, 0.3333, 0.1734], ["C", 1.0, 0.5, 0.1877], ["C", 0.1667, 0.8333, 0.1877], ["C", 0.0, 0.0, 0.1877], ["C", 0.1667, 0.3333, 0.1877], ["C", 0.3333, 0.6667, 0.1877], ["C", 0.3333, 0.1667, 0.1877], ["C", 0.5, 0.5, 0.1877], ["C", 0.6667, 0.8333, 0.1877], ["C", 0.5, 1.0, 0.1877], ["C", 0.6667, 0.3333, 0.1877], ["C", 0.8333, 0.6667, 0.1877], ["C", 0.8333, 0.1667, 0.1877], ["Si", 1.0, 0.5, 0.2312], ["Si", 0.1667, 0.8333, 0.2312], ["Si", 0.0, 0.0, 0.2312], ["Si", 0.1667, 0.3333, 0.2312], ["Si", 0.3333, 0.6667, 0.2312], ["Si", 0.3333, 0.1667, 0.2312], ["Si", 0.5, 0.5, 0.2312], ["Si", 0.6667, 0.8333, 0.2312], ["Si", 0.5, 1.0, 0.2312], ["Si", 0.6667, 0.3333, 0.2312], ["Si", 0.8333, 0.6667, 0.2312], ["Si", 0.8333, 0.1667, 0.2312], ["C", 0.1667, 0.6667, 0.2457], ["C", 0.3333, 0.0, 0.2457], ["C", 0.1667, 0.1667, 0.2457], ["C", 0.3333, 0.5, 0.2457], ["C", 0.5, 0.8333, 0.2457], ["C", 0.5, 0.3333, 0.2457], ["C", 0.6667, 0.6667, 0.2457], ["C", 0.8333, 0.0, 0.2457], ["C", 0.6667, 0.1667, 0.2457], ["C", 0.8333, 0.5, 0.2457], ["C", 0.0, 0.8333, 0.2457], ["C", 0.0, 0.3333, 0.2457], ["H", 0.1667, 0.6667, 0.2702], ["H", 0.3333, 0.0, 0.2702], ["H", 0.1667, 0.1667, 0.2702], ["H", 0.3333, 0.5, 0.2702], ["H", 0.5, 0.8333, 0.2702], ["H", 0.5, 0.3333, 0.2702], ["H", 0.6667, 0.6667, 0.2702], ["H", 0.8333, 0.0, 0.2702], ["H", 0.6667, 0.1667, 0.2702], ["H", 0.8333, 0.5, 0.2702], ["H", 0.0, 0.8333, 0.2702], ["H", 0.0, 0.3333, 0.2702], ["O", 0.3302, 0.002, 0.9131], ["Hf", 0.3357, 0.4729, 0.9344], ["Mg", 0.6511, 0.9739, 0.9393], ["O", 0.0012, 0.5424, 0.7706], ["Hf", 0.515, 0.1685, 0.9326], ["O", 0.9644, 0.4848, 0.9598], ["O", 0.4872, 0.4936, 0.9631], ["Hf", 0.6339, 0.5257, 0.8147], ["O", 0.6669, 0.8485, 0.6676], ["O", 0.026, 0.0301, 0.6682], ["O", 0.0503, 0.8563, 0.8402], ["O", 0.106, 0.5534, 0.7164], ["Hf", 0.2153, 0.9344, 0.8737], ["O", 0.1973, 0.5384, 0.9152], ["Mg", 0.0899, 0.9385, 0.7526], ["O", 0.8161, 0.2316, 0.8445], ["O", 0.8967, 0.2025, 0.7776], ["Hf", 0.4787, 0.9547, 0.8095], ["O", 0.6973, 0.0399, 0.7139], ["O", 0.3641, 0.6739, 0.6694], ["O", 0.7795, 0.4277, 0.805], ["O", 0.9953, 0.9788, 0.9614], ["Hf", 0.7685, 0.4177, 0.7581], ["Mg", 0.9815, 0.2342, 0.82], ["O", 0.5693, 0.3998, 0.7728], ["O", 0.9372, 0.1793, 0.9055], ["O", 0.2519, 0.0668, 0.7226], ["Hf", 0.4036, 0.2104, 0.7557], ["O", 0.6602, 0.346, 0.6662], ["O", 0.3567, 0.7641, 0.7917], ["O", 0.3772, 0.8493, 0.7212], ["Hf", 0.7626, 0.0765, 0.8757], ["O", 0.2788, 0.5561, 0.7552], ["O", 0.272, 0.2856, 0.9096], ["O", 0.2642, 0.1517, 0.8582], ["Mg", 0.3539, 0.5104, 0.6934], ["O", 0.6468, 0.1165, 0.9077], ["O", 0.1462, 0.8331, 0.7846], ["O", 0.7343, 0.8788, 0.8954], ["O", 0.2243, 0.1319, 0.7793], ["Hf", 0.0893, 0.1637, 0.8825], ["O", 0.8964, 0.9078, 0.7469], ["O", 0.4225, 0.4509, 0.8317], ["O", 0.0206, 0.5402, 0.8374], ["O", 0.1748, 0.8302, 0.9611], ["O", 0.8144, 0.6663, 0.7851], ["Hf", 0.4294, 0.3569, 0.8718], ["Hf", 0.5273, 0.7407, 0.8729], ["O", 0.4922, 0.4898, 0.6638], ["Hf", 0.9899, 0.6479, 0.6946], ["O", 0.6647, 0.3288, 0.9625], ["Hf", 0.8005, 0.4066, 0.8527], ["Hf", 0.7072, 0.7225, 0.7521], ["O", 0.5876, 0.2766, 0.7237], ["O", 0.1822, 0.348, 0.667], ["O", 0.6744, 0.8312, 0.9623], ["Mg", 0.1688, 0.0044, 0.9406], ["Mg", 0.2118, 0.0163, 0.8132], ["O", 0.8214, 0.6782, 0.905], ["Hf", 0.5946, 0.4578, 0.6982], ["Hf", 0.219, 0.718, 0.75], ["O", 0.095, 0.7879, 0.7267], ["Hf", 0.6887, 0.1971, 0.6949], ["O", 0.1513, 0.8139, 0.667], ["Hf", 0.7935, 0.5022, 0.9293], ["Hf", 0.5507, 0.8334, 0.7053], ["O", 0.498, 0.9969, 0.9622], ["Hf", 0.1827, 0.1762, 0.6955], ["Mg", 0.3103, 0.9572, 0.6933], ["O", 0.1585, 0.3407, 0.9619], ["O", 0.328, 0.1604, 0.6661], ["O", 0.786, 0.5667, 0.7256], ["O", 0.5513, 0.6274, 0.7869], ["O", 0.8459, 0.2077, 0.6661], ["O", 0.4672, 0.8165, 0.9101], ["O", 0.8524, 0.3324, 0.7257], ["O", 0.8176, 0.1525, 0.9625], ["O", 0.8273, 0.649, 0.6676], ["Hf", 0.0591, 0.3803, 0.7564], ["O", 0.1237, 0.3436, 0.8597], ["O", 0.9258, 0.0418, 0.8513], ["Mg", 0.8222, 0.044, 0.748], ["O", 0.056, 0.9577, 0.898], ["O", 0.5903, 0.3557, 0.8481], ["O", 0.3464, 0.1581, 0.9621], ["O", 0.8267, 0.6146, 0.8443], ["Mg", 0.9746, 0.3166, 0.9398], ["Mg", 0.8234, 0.8164, 0.9382], ["O", 0.6655, 0.7135, 0.8453], ["O", 0.4618, 0.5459, 0.8944], ["O", 0.8228, 0.6525, 0.963], ["O", 0.0741, 0.2555, 0.7221], ["O", 0.5712, 0.6392, 0.7141], ["O", 0.6259, 0.8521, 0.7509], ["O", 0.344, 0.967, 0.8371], ["O", 0.384, 0.352, 0.7159], ["O", 0.4791, 0.0942, 0.7792], ["O", 0.1531, 0.3872, 0.7982], ["Hf", 0.3486, 0.5648, 0.801], ["O", 0.1741, 0.7391, 0.889], ["Mg", 0.0197, 0.3641, 0.6898], ["Hf", 0.1479, 0.5369, 0.87], ["Hf", 0.8602, 0.8037, 0.8668], ["O", 0.8925, 0.448, 0.896], ["O", 0.5845, 0.3568, 0.9085], ["O", 0.5922, 0.9353, 0.846], ["O", 0.3338, 0.6553, 0.9629], ["Hf", 0.9807, 0.6659, 0.8074], ["Hf", 0.2822, 0.7634, 0.93], ["O", 0.9932, 0.5017, 0.6642], ["O", 0.3367, 0.6454, 0.8474], ["O", 0.5071, 0.0199, 0.6691]]}, "definitions": "The barrier for holes is the channel's valence edge less the insulator's, and that for electrons is the insulator's conduction edge less the channel's. By our own rule, the glass's valence edge passes over one filled level for every 20 anions, which in oxides usually puts it 0.2 to 0.7 eV under the highest, and with nitrogen can put it further. Its conduction edge passes over up to as many empty levels that are spread over fewer than ten atoms.", "run_times": ["r²SCAN and HSE06 on the channel's crystal (8 atoms): 8 s on 16 vCPUs (Intel Xeon).", "melt, quench and vibrations of the glass with PET-MAD, 6 runs (108 atoms): 838 to 2,374 s each on 4 vCPUs (AMD EPYC, Intel Xeon).", "r²SCAN relaxation of the glass in the DFT code, 6 runs (108 atoms): 96 to 877 s each on 16 vCPUs (AMD EPYC).", "levels of the glass in the DFT code, once with HSE06 and twice with dielectric-dependent PBE0, 6 runs (108 atoms): 447 to 866 s each on 16 vCPUs (AMD EPYC).", "melt and quench of the insulator on the channel with PET-MAD, 10 runs (280 atoms): 1,397 to 1,761 s each on 16 vCPUs (AMD EPYC).", "r²SCAN relaxation of the stack in the DFT code, 10 runs (376 atoms): 265 to 769 s each on 16 vCPUs (AMD EPYC, Intel Xeon)."]}